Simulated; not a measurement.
{"fragment": "N2H4", "formula": "H4N2", "covered_by": "(MeCp)*, 3 in the cell, or 1.9 a nm²", "abbreviations": {"MeCp": "methylcyclopentadienyl, C6H7"}, "face": "Ir(111)", "about": "Part of a network of reactions for the thermal atomic layer deposition of Ir on itself. The slab was cut from the crystal at rev-vdW-DF2's lattice (a = 3.859 Å), and is 11.1 Å thick, with its lowest 67% of atoms held. In rev-vdW-DF2's tests of this slab with Cl, CO and an adatom, a finer k-mesh than the energies' moved an energy of adsorption by up to 0.02 eV (1.0%), a wider cell (where the site was the same) by 0.05 eV (2.3%), and more held layers by 0.06 eV (2.9%), where the percentages are of those energies' mean size.", "method": "Plane-wave PAW DFT in our DFT code. rev-vdW-DF2 made the structures and vibrations, from starts that learned potentials proposed, and r²SCAN+rVV10, optB88-vdW and RPBE are single points on those structures. optB88-vdW is close kin to rev-vdW-DF2, so their agreement shows little. RPBE has no dispersion, so it binds large fragments too weakly, to the slab and to each other. A star marks what is adsorbed. Energies are electronic, with no zero-point energy unless they say so. PET-MAD ran with D3 dispersion. The slab is Ir150, with its lowest 100 atoms held, in a cell of 1.61 nm² by 27.5 Å, with a dipole correction. Its k-mesh is 2×2 shifted for structures and 3×3 shifted for energies, which are extrapolated from a Gaussian smearing of 0.2 eV. Each energy had a search for lower electronic states. rev-vdW-DF2's also tested for a magnet, and the other methods have spin only where it found one. In a bond or a structure the slab's atoms are marked (s) and the layer's (l), and z is from the slab's highest atom under the layer alone. Atoms count as bonded within 1.22 times the sum of their covalent radii plus 0.1 Å, and hollows of different stacking aren't told apart. Wavenumbers are with the slab held still, so by the reduced mass the stretch of a bond to one of its atoms is too low, by up to about half where that atom is much the lighter. The layer is held still too, so the stretch of a heavy atom's bond to one of its light atoms can be several times too low. The layer's copies are spectators, and whatever the equation names is added to them. Every structure has that same count, which stay whole on the slab but are arranged anew, and its energy is taken against the layer alone, as its own search arranged it, which needn't be the lowest way. What is added can squeeze the spectators into the rest of a small cell, which can cost more than on a wide face at this coverage. Only a metal atom that is added, bare or in a complex, may bond to spectators, and not if one of its ligands is their like. Any other bond to one counts as another species, and so as another step. Whether such a layer would form, or last at a process's temperature, isn't tested here.", "the_layer_alone_in_rev-vdW-DF2": {"copies_by_their_bonds": {"C to 1 Ir (×5)": 3}}, "known_errors": ["Against 9 binding energies of H, O and small molecules on Ru, Rh and Ir, derived from measurements, the mean absolute error was 0.33 eV (29% of the mean size) in rev-vdW-DF2, 0.49 (43%) in r²SCAN+rVV10, 0.33 (29%) in optB88-vdW and 0.29 (25%) in RPBE. In rev-vdW-DF2, all of them were too strong. RPBE's error is mostly that of NH₃ and two alkanes, which it binds too weakly or not at all. In rev-vdW-DF2, 7 differences between them of over 0.2 eV (0.61 on average) were 25% off, and 100% had the right sign. So rev-vdW-DF2 missed our pass mark (0.2 eV and 25%, with differences under 50% off and 85% right in sign). Trends between faces are barely tested. No measured case had a halogen, a precursor or a large ligand, or was on Mo or a compound.", "That check is of clean faces. Among spectators only two values were checked, water's binding among O on Ru and CO's barrier to burning among O on Rh (with 0.44 of a layer, against the measured 0.5), and the mean absolute error was 0.18 eV (20% of the mean size) in rev-vdW-DF2, 0.33 (37%) in r²SCAN+rVV10, 0.18 (21%) in optB88-vdW and 0.27 (30%) in RPBE. These are too few for a pass.", "A lower arrangement may exist. A fragment that is no step's reactant has seldom had such a start.", "Of 161 random states and tops on covered faces, a search twice as long from another seed found one lower by over 0.1 eV for 29 (18%), by 1.12 eV at most, and only a higher one for 25. It found one for 1 of the 2 that had none.", "In 14 random cases with no spin in the narrower cells, VASP's r²SCAN+rVV10 gave the saddles' heights over their two ends within 0.008 eV of this program's on average (1.0% of their mean size), and 0.04 eV at worst."], "search": "The learned potential PET-MAD relaxed 73 starts, and then 32 changes to the lowest. Another learned potential relaxed the lowest again. DFT relaxed 4 of the proposed structures.", "reaction": "N2H4(g) → N2H4*", "its_energy_eV": {"covered": {"rev-vdW-DF2": -1.24, "r²SCAN+rVV10": -1.45, "optB88-vdW": -1.26, "RPBE": -0.31, "range": "1.14 eV, 107% of their mean size (0.21 eV without RPBE)", "signs": "agree"}, "clean": {"rev-vdW-DF2": -1.73, "r²SCAN+rVV10": -1.99, "optB88-vdW": -1.65, "RPBE": -0.74}}, "rise_from_the_clean_face_eV": {"rev-vdW-DF2": 0.48, "r²SCAN+rVV10": 0.54, "optB88-vdW": 0.39, "RPBE": 0.43, "range": "0.15 eV, 33% of their mean size (0.15 eV without RPBE)", "signs": "agree"}, "in_rev-vdW-DF2": {"bonded": "N to 1 Ir", "bonded_on_the_clean_face": "N to 1 Ir (×2)", "bonds_to_the_slab_Å": {"N1–Ir(s)": [2.14]}, "own_bonds_Å": {"N1–H2": 1.03, "N1–H3": 1.03, "N1–N4": 1.46, "N4–H5": 1.03, "N4–H6": 1.03}, "bader_charge_e": 0.19, "bader_charges_e": {"N1": -0.65, "H2": 0.39, "H3": 0.39, "N4": -0.65, "H5": 0.35, "H6": 0.35}, "work_function_eV": {"the_layer_alone": 4.01, "with_it": 3.85}, "wavenumbers_cm-1": "40 96 120 240 280 432 618 896 1083 1096 1194 1420 1556 1608 3210 3271 3309 3378", "to_the_nearest_spectators_Å": ["H2–H(l) 2.65", "H5–H(l) 2.86", "H5–H(l) 3.16"], "structure_Å": "N1 0.00 0.00 2.03; H2 -0.97 0.18 2.30; H3 0.22 -0.96 2.33; N4 0.84 0.90 2.80; H5 1.78 0.79 2.37; H6 0.56 1.84 2.47; Ir(s) 0.05 0.01 -0.11; H(l) -3.29 1.42 2.61; H(l) 3.02 -1.78 2.50; H(l) 3.44 3.47 2.42"}, "notes": ["Some of the clean face's values are from a cell of another width."], "run_times": ["a search for a fragment's layers with the learned potential PET-MAD (241 atoms): 2,875 s on 16 vCPUs (AMD EPYC).", "anneals by molecular dynamics, and relaxations with a learned potential, and not DFT (189 atoms): 151 s on one shared H100.", "relaxations with a learned potential, and not DFT, 2 runs (189 to 195 atoms): 2 s each on one shared H100.", "rev-vdW-DF2 relaxation of a slab in our DFT code, 8 runs (189 to 195 atoms): 233 to 1,050 s each on 16 vCPUs (AMD EPYC, Intel Xeon).", "a run of our DFT code that needed more memory, 3 runs (189 to 195 atoms): 253 to 425 s each on 16 vCPUs (AMD EPYC).", "rev-vdW-DF2 single point on a slab in our DFT code, with a search for lower electronic states, 3 runs (189 to 195 atoms): 839 to 1,892 s each on 32 vCPUs (AMD EPYC).", "a search for a fragment's poses with the learned potential PET-MAD (156 atoms): 227 s on 16 vCPUs (AMD EPYC).", "a search for a fragment's poses among spectators with the learned potential PET-MAD (195 atoms): 744 s on 16 vCPUs (AMD EPYC).", "r²SCAN+rVV10 single point on a slab in our DFT code, with a search for lower electronic states, 2 runs (189 to 195 atoms): 792 to 2,154 s each on 16 vCPUs (AMD EPYC, Intel Xeon).", "optB88-vdW single point on a slab in our DFT code, with a search for lower electronic states, 2 runs (189 to 195 atoms): 238 to 460 s each on 16 vCPUs (AMD EPYC).", "RPBE single point on a slab in our DFT code, with a search for lower electronic states, 2 runs (189 to 195 atoms): 256 to 329 s each on 16 vCPUs (AMD EPYC).", "rev-vdW-DF2 single point on a slab in our DFT code, with a search for lower electronic states (189 atoms): 169 s on 16 vCPUs (AMD EPYC).", "rev-vdW-DF2 force constants of an adsorbate by finite differences in our DFT code (195 atoms): 2,056 s on 16 vCPUs (Intel Xeon)."]}